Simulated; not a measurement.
{"formula": "NaOH", "space_group": "P2_1/m", "property": "phonon spectrum", "method": {"name": "harmonic phonons by finite displacements in r²SCAN+rVV10", "program": "Our DFT code for the forces and phonopy 4.13 for the interpolation, with our own scripts for the force constants and sums", "known_error": "In our tests of r²SCAN, 11 of 136 crystals with a measured structure had an imaginary mode, and in 7 crystals whose lowest mode was at 20i to 73i cm⁻¹, VASP's lay within 9 cm⁻¹ of it."}, "notes": ["The force constants are from frozen waves at 16 distinct wavevectors, on a superlattice that is at least 13 Å across.", "The LO–TO splitting is from Born charges and ε∞ found by perturbation theory in our DFT code with r²SCAN.", "The optical frequencies at Γ are without the shift of the longitudinal modes.", "The zone's boundary is listed only where a wave doubles the cell.", "The dispersion's lines are in the reciprocal axes of the conventional cell, and run from Γ up to the wave that doubles the primitive cell. A point with * is interpolated, which is least sure for the lowest branches, and can make a real mode imaginary. At ζ = 0 the longitudinal modes have their shift for that direction.", "A negative frequency is an imaginary one.", "Wavevectors q are in the reciprocal axes of the conventional cell.", "The remaining notes are on the crystal's structure and ground state.", "The gap in r²SCAN+rVV10 is typically 20 to 30% too narrow, by our tests."], "caution": "Some of these results are doubtful; see the notes after them.", "structure": {"cell": {"a": 3.328, "b": 3.47, "c": 5.14, "beta": 101.31}, "sites": [["Na", "2e", 0.1919, 0.25, 0.301], ["O", "2e", 0.2914, 0.25, 0.758], ["H", "2e", 0.5072, 0.25, 0.9131]], "relaxed_in": "r²SCAN+rVV10", "starting_structure": "a calculated one from the Materials Project"}, "values": {"has_imaginary_modes": true, "most_imaginary_frequency_cm-1": -176, "most_imaginary_at": "q = (1/2, 0, 1/2)", "highest_frequency_cm-1": 3780, "optical_frequencies_at_gamma_cm-1": [-145, 142, 148, 200, 225, 251, 255, 265, 311, 314, 636, 758, 866, 3767, 3776], "highest_longitudinal_frequency_at_gamma_cm-1": 3780, "frequencies_at_zone_boundary_cm-1": {"q = (1/2, 0, 1/2)": [-176, 87, 105, 154, 190, 217, 227, 229, 272, 275, 279, 327, 351, 632, 712, 864, 3769, 3780], "q = (1/2, 0, 0)": [-169, 142, 150, 171, 210, 211, 215, 238, 243, 252, 293, 301, 354, 628, 727, 853, 3769, 3777], "q = (0, 0, 1/2)": [-125, 72, 88, 112, 119, 123, 230, 237, 248, 259, 292, 325, 389, 647, 763, 858, 3768, 3779], "q = (0, 1/2, 1/2)": [82, 82, 168, 168, 178, 178, 221, 221, 247, 247, 319, 319, 594, 594, 804, 804, 3768, 3768], "q = (1/2, 1/2, 1/2)": [105, 105, 152, 152, 222, 222, 247, 247, 279, 279, 299, 299, 514, 514, 808, 808, 3770, 3770], "q = (0, 1/2, 0)": [116, 116, 157, 157, 173, 173, 231, 231, 247, 247, 322, 322, 575, 575, 805, 805, 3768, 3768], "q = (1/2, 1/2, 0)": [130, 130, 169, 169, 207, 207, 237, 237, 272, 272, 303, 303, 509, 509, 826, 826, 3770, 3770]}, "dispersion_cm-1": {"(ζ, 0, 0)": {"ζ = 0": [-145, 0, 0, 0, 142, 148, 214, 225, 251, 265, 311, 314, 381, 636, 781, 866, 3767, 3777], "ζ = 1/8*": [-143, 45, 46, 76, 157, 162, 217, 227, 248, 261, 308, 314, 379, 633, 772, 863, 3767, 3777], "ζ = 1/4*": [-147, 88, 90, 143, 174, 195, 211, 237, 246, 249, 302, 310, 372, 628, 751, 856, 3768, 3777], "ζ = 3/8*": [-161, 124, 130, 179, 192, 210, 212, 238, 244, 249, 300, 301, 361, 627, 733, 853, 3769, 3777], "ζ = 1/2": [-169, 142, 150, 171, 210, 211, 215, 238, 243, 252, 293, 301, 354, 628, 727, 853, 3769, 3777]}, "(0, ζ, 0)": {"ζ = 0": [0, 0, 0, 142, 148, 200, 225, 251, 255, 265, 311, 313, 500, 636, 758, 866, 3767, 3776], "ζ = 1/8*": [39, 45, 71, 150, 159, 200, 222, 236, 253, 269, 290, 332, 503, 655, 739, 868, 3767, 3775], "ζ = 1/4*": [77, 87, 114, 157, 176, 207, 209, 222, 256, 273, 278, 338, 511, 692, 702, 863, 3767, 3772], "ζ = 3/8*": [105, 120, 126, 165, 173, 187, 224, 225, 252, 258, 300, 335, 532, 633, 757, 842, 3767, 3769], "ζ = 1/2": [116, 116, 157, 157, 173, 173, 231, 231, 247, 247, 322, 322, 575, 575, 805, 805, 3768, 3768]}, "(0, 0, ζ)": {"ζ = 0": [-145, 0, 0, 0, 142, 148, 225, 239, 251, 265, 311, 314, 386, 636, 777, 866, 3767, 3779], "ζ = 1/8*": [-144, 24, 26, 39, 141, 146, 225, 240, 251, 263, 308, 316, 387, 637, 775, 866, 3767, 3779], "ζ = 1/4*": [-138, 46, 52, 74, 136, 140, 226, 240, 249, 260, 302, 320, 387, 641, 770, 863, 3767, 3779], "ζ = 3/8*": [-130, 64, 76, 100, 126, 131, 228, 239, 248, 259, 295, 323, 388, 645, 765, 860, 3768, 3779], "ζ = 1/2": [-125, 72, 88, 112, 119, 123, 230, 237, 248, 259, 292, 325, 389, 647, 763, 858, 3768, 3779]}}, "density_of_states": {"bin_width_cm-1": 200, "percent_of_modes": [29, 38, 5, 10, 6, 0, 0, 0, 0, 0, 0, 0, 0, 0, 0, 0, 0, 0, 11], "percent_imaginary": 1.5}, "mean_frequency_cm-1": null, "zero_point_energy_meV_per_atom": null, "vibrational_entropy_J_per_K_mol_atoms": null, "isochoric_heat_capacity_J_per_K_mol_atoms": null}, "ground_state": {"method": "r²SCAN+rVV10", "program": "our DFT code", "energy_above_hull_meV_per_atom": 10, "magnetic_order": "none"}, "notes_on_the_results": {"notes": ["There are imaginary modes at 6 of the 16 wavevectors that were calculated. The lowest calculated mode is 176i cm⁻¹ at q = (1/2, 0, 1/2). It has 44% of its kinetic energy on H, 41% on O and 16% on Na, and moves the atoms mostly along b. H moves furthest. So the crystal would distort at 0 K, unless zero-point motion prevents it. Heat can make such a structure stable, which harmonic phonons can't show.", "The sums over the modes don't count as values, since they need every mode to be real. With every imaginary mode, which is 1.5% of all, taken as a real one of the same size, the sums over the zone give a mean frequency of 703 cm⁻¹, a zero-point energy of 130.8 meV per atom, and at 298 K an entropy of 20.2 and a heat capacity of 17.8 J/(K·mol of atoms). The lowest gap in the spectrum runs from 338 to 347 cm⁻¹.", "The remaining notes are on the crystal's structure and ground state.", "The crystal lies 10 meV per atom above another structure of this formula, one from the Materials Project in space group Pbcm."]}, "run_times": {"this_property": ["Our DFT code, r²SCAN+rVV10 single point, 51 runs: from 6 s (6 atoms, 192 k-points) to 15 s (12 atoms, 96 k-points) on 4 vCPUs (AMD EPYC), summing to 8.4 min.", "Our DFT code, r²SCAN+rVV10 single point, 58 runs (24 atoms, 48 k-points): 5 to 11 s each on 16 vCPUs (AMD EPYC), summing to 6.7 min.", "Our DFT code, r²SCAN DFPT permittivity and Born charges with their ground state (6 atoms, 168 k-points, further k-points of its own for the field's response): 7 s on 16 vCPUs (AMD EPYC).", "phonopy, phonon spectrum and thermal properties from given force constants (6 atoms): 2 s on 4 vCPUs (AMD EPYC).", "phonopy, phonon density of states from given force constants (6 atoms): 2 s on 4 vCPUs (AMD EPYC).", "phonopy, phonon dispersion from given force constants (6 atoms): 1 s on 4 vCPUs (AMD EPYC).", "Together these used 2.4 vCPU-hours."]}}